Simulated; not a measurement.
{"formula": "FeSc4Br5", "space_group": "P4_2/nnm", "property": "magnetic ground state among collinear orders", "method": {"name": "r²SCAN+rVV10", "program": "dft", "known_error": "On insulators without a U in our tests, it told rightly whether a magnet has a net moment or is an antiferromagnet in 124 of 135, missed measured ordered moments by 0.4 μB on average, and gave an order to 9 of 22 that really have none. Its competing phases and elements may have used any of our builds. Put on one zero, their energies agreed within 0.13 meV per atom in nine of ten, but about one magnetic run in fifty ended in another state."}, "notes": ["The moments are spins alone, and a site's is that within a sphere whose radius is about 0.4 of its atom's shortest bond.", "A label such as Sc1 counts that element's sites, in the structure's order.", "Without a U, the gap in r²SCAN+rVV10 of a compound with moments on an open d shell can be several times too narrow."], "caution": "Some of these results are doubtful; see the notes after them.", "values": {"magnetic_order": "antiferromagnetic", "kind_of_order_is_decided_in_this_method": false, "net_moment_μB_per_formula_unit": 0.0, "site_moments_μB": {"Fe": [0.79, -0.79], "Sc1": [0.1, -0.1], "Sc2": [0.1, -0.1], "Sc3": [0.1, -0.1]}, "list_of_orders": [{"order": "spins opposed in none of the Fe–Fe pairs at 3.10 Å, all at 7.44 Å and all at 9.02 Å", "energy_meV_per_magnetic_atom": -0.8}, {"order": "the ground state's order (spins opposed in none of the Fe–Fe pairs at 3.10 Å, all at 7.44 Å and none at 9.02 Å)", "energy_meV_per_magnetic_atom": -0.7}, {"order": "spins opposed in none of the Fe–Fe pairs at 3.10 Å, none at 7.44 Å and all at 9.02 Å", "energy_meV_per_magnetic_atom": -0.1}, {"order": "parallel spins on Fe", "energy_meV_per_magnetic_atom": 0}]}, "structure": {"origin_choice": 2, "cell": {"a": 10.946, "c": 15.996}, "sites": [["Fe", "8m", 0.1499, 0.8501, 0.1818], ["Sc", "8m", 0.1208, 0.8792, 0.341], ["Sc", "8m", 0.1373, 0.8627, 0.0282], ["Sc", "16n", 0.0709, 0.1346, 0.8254], ["Br", "8k", 0.1201, 0.1201, 0], ["Br", "8m", 0.1108, 0.8892, 0.8358], ["Br", "8m", 0.1223, 0.8777, 0.5157], ["Br", "16n", 0.1249, 0.1433, 0.3389]], "relaxed_in": "r²SCAN+rVV10", "starting_structure": "a calculated one from the Materials Project"}, "ground_state": {"method": "r²SCAN+rVV10", "program": "dft", "energy_above_hull_meV_per_atom": 0}, "notes_on_the_results": {"notes": ["By their coarse meshes of k-points, the list's energies can be several meV off.", "The magnetic order is undecided, since the lowest states are too close to rank with confidence. The values are for one of them. Spins are parallel out to 3.10 Å, and opposed in all of the Fe–Fe pairs at 7.44 Å and in none at 9.02 Å. The spins form (100) layers 2.2 to 3.3 Å apart, two up and two down.", "This is the lowest state found from 30 collinear starts. The list's distances and energies, per Fe, are from rougher runs with fewer k-points, on the structure relaxed from parallel spins. With the full k-points, and relaxed only where that promised a gain, this state lies 0.7 meV per Fe below the state whose large Fe spins are parallel. Relaxing this order promised next to no gain, so its structure is the one to which the parallel start relaxed. The order that is lowest in the list has no final run to set against this one, so the pattern of the opposed spins is in doubt. In the rougher runs, an opposed order at −0.8 meV per Fe has a gap in r²SCAN+rVV10 that is 0.06 eV wider than parallel spins'. The list leaves out further states, from +2.2 up."]}}